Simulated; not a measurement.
{"formula": "Sr6Sb2N", "space_group": "P2_1/c", "property": "plasma frequency and Fermi velocity", "method": {"name": "r²SCAN+rVV10", "program": "The DFT code and BoltzTraP2 26.3.1", "known_error": "In our tests on 28 metals, its plasma frequencies missed the measured ones by 13% in the median and were mostly too high, most of all in the magnets Fe and FeSn, at 1.7 and 2.6 times the measured."}, "notes": ["BoltzTraP2 interpolated the bands from 735 irreducible k-points. The sums over the Fermi surface are at 300 K, without spin–orbit coupling. The plasma frequency is Drude's, unscreened. All electrons are taken to have one mean free path λ, which isn't calculated. Correlations that make electrons heavier are left out."], "caution": "The crystal's structure or ground state is in some doubt; see the notes after the results.", "structure": {"cell": {"a": 7.407, "b": 7.408, "c": 12.926, "beta": 124.9}, "sites": [["Sr", "4e", 0.2147, 0.0011, 0.2409], ["Sr", "4e", 0.2222, 0.7268, 0.0129], ["Sr", "4e", 0.2867, 0.2095, 0.0139], ["Sb", "4e", 0.2526, 0.0131, 0.7497], ["N", "2a", 0, 0, 0]], "relaxed_in": "r²SCAN+rVV10", "starting_structure": "a calculated one from the Alexandria database"}, "values": {"plasma_frequency_eV": 2.04, "rms_fermi_velocity_1e5_m_per_s": 3.41, "resistivity_times_mean_free_path_1e-16_ohm_m2": 43.1, "lowest_plasma_frequency_eV": 1.91, "highest_plasma_frequency_eV": 2.15, "resistivity_times_mean_free_path_along_best_axis_1e-16_ohm_m2": 38.8, "resistivity_times_mean_free_path_along_worst_axis_1e-16_ohm_m2": 49.1}, "ground_state": {"method": "r²SCAN+rVV10", "program": "dft", "energy_above_hull_meV_per_atom": 105, "magnetic_order": "none"}, "notes_on_the_results": {"notes": ["The plasma frequency is 2.15 eV along b, 2.06 at 15° from the normal to the bc plane and 1.91 at 15° from c, with a root mean square of 2.04. On their own k-mesh, these sums have 0.44 states per eV and atom at the Fermi level.", "The resistivity times λ is 38.8 × 10⁻¹⁶ Ω m² along b, 42.5 at 17° from a and 49.1 at 17° from the normal to the ab plane, with a harmonic mean of 43.1.", "The remaining notes are on the crystal's structure and ground state.", "Started from a learned potential's guess instead, DFT relaxes the crystal into another form, with space group P2_1/c and 34.97 Å³ per atom, which is 12 meV per atom lower, and which the energy above the hull doesn't count."]}, "run_times": {"this_property": ["r²SCAN+rVV10 single point with band energies, 7 runs (18 atoms, 90 k-points): from 13 s (bands at 45 k-points) to 93 s (bands at 320 k-points) on 16 vCPUs, summing to 5.1 min.", "BoltzTraP2, band interpolation and Boltzmann transport, 4 runs (18 atoms, 10 bands): from 2 s (45 irreducible k-points) to 4 s (735 irreducible k-points) on 4 vCPUs (Intel Xeon), summing to 10 s.", "Together these used 83 vCPU-minutes."]}}